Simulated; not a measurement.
{"formula": "Ba3HfNb4O15", "space_group": "P4bm", "property": "effective masses", "method": {"name": "r²SCAN without spin–orbit coupling or phonons, as the bare bands' conductivity masses, averaged over each edge's carriers at 300 K", "program": "The DFT code and BoltzTraP2 26.3.1", "known_error": "In our tests against HSE06 with spin–orbit coupling, r²SCAN's mean masses were 8% off for the electrons of 12 semiconductors and 13% off for the holes of nine, which were mostly too light."}, "notes": ["A carrier's mass is the harmonic mean over directions.", "The distance to the next band is the least at one k-point, among the states within 0.1 eV of the edge.", "Values are capped at 50 mₑ. A heavier mass is only rough, and the interpolation's noise can make it far too light.", "Coordinates of k are in the reciprocal axes of the conventional cell.", "The remaining notes are on the crystal's structure and ground state.", "The gap in r²SCAN is typically 20 to 30% too narrow, by our tests."], "structure": {"cell": {"a": 12.655, "c": 4.063}, "sites": [["Ba", "2a", 0, 0, 0], ["Ba", "4c", 0.168, 0.668, -0.0065], ["Hf", "2b", 0.5, 0, 0.4795], ["Nb", "8d", 0.0757, 0.2137, 0.5189], ["O", "2b", 0.5, 0, 0.9784], ["O", "4c", 0.2818, 0.7818, 0.4785], ["O", "8d", 0.0099, 0.6637, 0.4767], ["O", "8d", 0.0672, 0.8621, 0.479], ["O", "8d", 0.0804, 0.2058, 0.9762]], "relaxed_in": "r²SCAN", "starting_structure": "a calculated one from the Materials Project"}, "values": {"electron_mass_mₑ": 1.3, "electron_masses_by_direction_mₑ": {"in the ab plane": 4.0, "along c": 0.55}, "electron_density_of_states_mass_mₑ": 3.2, "effective_density_of_conduction_states_at_300_K_per_cm3": 1.4e+20, "conduction_bottom_at": "near k = (0.25, 0.08, 0)", "distance_to_the_next_conduction_band_eV": 0.0, "hole_mass_mₑ": 0.81, "hole_masses_by_direction_mₑ": {"in the ab plane": "over 50", "along c": 0.27}, "hole_density_of_states_mass_mₑ": 4.3, "effective_density_of_valence_states_at_300_K_per_cm3": 2.3e+20, "valence_top_at": "near k = (0.25, 0.08, 0)", "distance_to_the_next_valence_band_eV": 0.0}, "ground_state": {"method": "r²SCAN", "program": "dft", "energy_above_hull_meV_per_atom": 25, "magnetic_order": "none"}, "notes_on_the_results": {"notes": ["Holes, whose edge lies at a point near k = (0.25, 0.08, 0): 170 mₑ in the ab plane and 0.27 along c, with a harmonic mean of 0.81. Their density-of-states mass, with all bands and valleys, is 4.32 mₑ. At the edge's own wavevector, the next band lies 0.02 eV lower. Among the states within 0.1 eV of the edge, that vertical distance falls to zero."]}, "run_times": {"this_property": ["r²SCAN single point with band energies, 6 runs (46 atoms, 16 k-points): from 16 s (bands at 18 k-points) to 4.8 min (bands at 320 k-points) on 16 vCPUs (AMD EPYC), summing to 15 min.", "r²SCAN single point with band energies (46 atoms, 16 k-points, bands at 2 k-points): 33 s on 4 vCPUs (AMD EPYC).", "BoltzTraP2, band interpolation and Boltzmann transport (46 atoms, 16 bands, 395 irreducible k-points): 9 s on 4 vCPUs (AMD EPYC).", "Together these used 4.0 vCPU-hours."]}}